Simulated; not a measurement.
{"material": "amorphous Hf₆₇Si₁₆Ti₉Zr₈ oxide", "family": "amorphous high-κ oxides", "design": {"base": "Hf", "second": "Zr", "second_percent": 8, "third": "Si", "third_percent": 16, "fourth": "Ti", "fourth_percent": 9, "nitrogen": 0}, "nominal_atomic_percent": {"Hf": 22.33, "O": 66.67, "Si": 5.33, "Ti": 3.0, "Zr": 2.67}, "method": "One cell of this glass, which learned potentials quenched from the melt and DFT then relaxed. One cell's values scatter about the glass's. Springs kept the hot anions from pairing. So fast a quench leaves more disorder than a real glass has, and the composition may really crystallise or unmix. VASP then calculated the cells in r²SCAN+rVV10 at one k-point, without spin. A cell counts as relaxed if no force is over 0.15 eV/Å. A learned potential proposes how the ions follow a strain or a field, and directions in which it slides are pinned. That can leave one cell's modulus a fifth too high. The moduli are Voigt's averages, an upper bound. Neighbours are counted within 1.32 times the cation's usual distance to its three nearest anions, and their means are over the cations. The mean bond length averages each kind of bond's median. The formation energy is from the elements' crystals and molecules, whose runs had their own cutoff and k-meshes, with no correction. The electrons' responses are plain r²SCAN's. The spectrum is of independent electrons on a finer mesh, with the empty bands raised by HSE06's shift. Tauc's line is fitted where α is 30,000 to 200,000 per cm, and no gap is given where it ends well below the cells' lowest transitions. The index is at 633 nm, from ε∞ in a finite field, with that spectrum's dispersion.", "check_against_measurements": {"summary": "Against measurements on dense films and bulk glasses of oxides and oxynitrides, this method's mean error, and its root-mean-square error in a change, were: density 1% low and 5% (45 cases); Young's modulus 18% low and 21% (29 cases); index 1% high and 3% (34 cases); dielectric constant κ 3% low and 37% (76 cases); Tauc gap 13% low and 23% (31 cases, and 1 with no value). Over amorphous materials of all sorts, they were 1% high and 2% for 50 bond lengths, and 1% high and 13% for 53 coordination numbers. No formation energy or thermal conductivity was compared.", "properties": {"density": {"bar": "met", "least_change_taken_as_resolved": "12%"}, "Young's modulus": {"bar": "missed, with an error in a change of 21% (23% among films), against a bar of 11% and 64% for predicting no change", "least_change_taken_as_resolved": "26%"}, "refractive index": {"bar": "missed, with an error in a change of 4.1% among films, against a bar of 3.5% and 19% for predicting no change", "least_change_taken_as_resolved": "7%"}, "dielectric constant κ": {"bar": "missed, with an error in a change of 37% (45% among films), against a bar of 15% and 90% for predicting no change", "least_change_taken_as_resolved": "57%"}, "Tauc gap": {"bar": "missed, with an error in a change of 23%, against a bar of 9% and 39% for predicting no change", "least_change_taken_as_resolved": "26%"}, "mean bond length": {"bar": "missed, with an error in a change of 2.7% among films, against a bar of 2% and 22% for predicting no change", "least_change_taken_as_resolved": "4%"}, "mean coordination number": {"bar": "missed, with an error in a change of 13% (15% among films), against a bar of 10% and 69% for predicting no change", "least_change_taken_as_resolved": "17%"}}}, "atoms_in_the_cell": {"Hf": 22, "O": 66, "Si": 6, "Ti": 3, "Zr": 2}, "density_g_per_cm3": 7.166, "youngs_modulus_gpa": 117.196, "mean_coordination": 5.818, "mean_bond_length_angstrom": 2.023, "formation_energy_ev_per_atom": -3.545, "static_dielectric_constant": 14.525, "refractive_index": 1.984, "tauc_gap_ev": 4.269, "bulk_modulus_gpa": 106.437, "shear_modulus_gpa": 44.511, "electronic_dielectric_constant": 3.824, "hse06_gap_between_levels_at_gamma_ev": 4.508, "failures": [], "structure_from_the_learned_potential": {"cubic_cell_side_angstrom": 10.834, "positions_angstrom": {"Hf": [[5.31, 8.242, 5.078], [10.271, 3.793, 9.521], [6.173, 4.992, 3.767], [0.559, 8.452, 9.735], [9.559, 6.76, 4.295], [0.787, 9.364, 4.216], [6.571, 8.212, 1.569], [5.086, 4.0, 6.765], [2.628, 6.416, 4.477], [3.218, 9.405, 7.028], [3.507, 3.011, 3.381], [0.771, 4.232, 2.263], [1.223, 1.115, 6.266], [6.857, 10.205, 9.39], [3.868, 9.088, 10.282], [8.296, 4.959, 6.459], [8.642, 8.791, 7.05], [4.035, 1.285, 8.97], [9.526, 6.553, 0.761], [7.389, 5.274, 9.689], [7.457, 1.91, 7.658], [1.509, 1.524, 0.265]], "O": [[2.377, 8.667, 8.709], [4.793, 7.865, 7.131], [6.745, 0.69, 4.567], [10.795, 6.557, 10.052], [10.615, 1.101, 1.582], [2.083, 8.392, 0.36], [4.709, 7.27, 9.777], [0.734, 7.322, 4.351], [5.829, 9.51, 0.134], [6.618, 6.332, 8.21], [8.975, 4.66, 0.076], [7.205, 8.857, 5.556], [8.233, 5.28, 4.277], [7.49, 8.572, 8.608], [2.796, 0.595, 7.497], [0.356, 10.532, 10.398], [2.118, 2.398, 2.054], [6.818, 3.836, 7.864], [5.727, 4.651, 10.506], [4.568, 3.935, 4.86], [9.036, 4.95, 8.364], [10.445, 3.063, 3.277], [4.697, 10.063, 8.654], [4.686, 6.518, 4.232], [10.062, 8.525, 0.56], [6.185, 6.256, 2.119], [2.227, 9.168, 2.824], [0.627, 3.653, 0.358], [4.796, 10.193, 5.802], [4.081, 1.299, 4.261], [7.659, 6.968, 0.103], [10.405, 0.936, 7.165], [6.914, 3.084, 3.459], [3.189, 8.247, 5.265], [10.243, 9.319, 8.305], [6.365, 5.342, 5.821], [7.915, 9.91, 1.714], [0.441, 1.91, 9.404], [2.92, 5.319, 10.525], [10.384, 5.831, 2.45], [4.155, 5.43, 8.006], [0.681, 0.787, 4.235], [8.421, 7.73, 2.942], [10.154, 9.863, 2.844], [8.935, 2.298, 8.95], [9.685, 9.045, 5.101], [8.641, 10.817, 10.236], [3.115, 0.228, 10.559], [2.086, 5.609, 6.187], [8.91, 1.113, 3.724], [6.05, 9.012, 3.334], [8.912, 6.893, 6.315], [7.984, 10.825, 7.572], [5.562, 1.861, 6.479], [4.293, 8.003, 1.363], [1.48, 9.909, 6.018], [6.093, 1.35, 9.122], [2.143, 4.465, 3.718], [4.633, 4.176, 2.259], [1.075, 4.381, 8.242], [3.76, 3.04, 7.935], [1.55, 3.034, 6.029], [8.144, 2.717, 5.804], [2.965, 2.676, 10.139], [10.364, 4.775, 5.927], [2.49, 6.501, 2.309]], "Si": [[7.704, 2.063, 4.364], [2.691, 8.022, 1.819], [10.456, 1.46, 3.18], [5.083, 6.774, 8.284], [0.996, 4.472, 6.522], [5.228, 0.815, 5.263]], "Ti": [[10.037, 0.507, 8.952], [9.648, 10.237, 1.03], [2.832, 4.275, 9.11]], "Zr": [[8.148, 9.702, 3.807], [4.557, 5.647, 0.865]]}}, "structure_relaxed_by_dft": {"cubic_cell_side_angstrom": 10.827, "positions_angstrom": {"Hf": [[5.32, 8.223, 5.08], [10.261, 3.791, 9.525], [6.173, 4.996, 3.753], [0.565, 8.439, 9.745], [9.568, 6.755, 4.308], [0.775, 9.367, 4.209], [6.569, 8.216, 1.558], [5.079, 4.006, 6.759], [2.63, 6.415, 4.473], [3.223, 9.39, 7.03], [3.51, 3.012, 3.379], [0.795, 4.241, 2.254], [1.234, 1.1, 6.254], [6.834, 10.189, 9.355], [3.863, 9.092, 10.282], [8.264, 4.984, 6.467], [8.652, 8.798, 7.048], [4.033, 1.29, 8.956], [9.507, 6.551, 0.791], [7.391, 5.264, 9.693], [7.452, 1.916, 7.658], [1.507, 1.52, 0.265]], "O": [[2.376, 8.666, 8.716], [4.803, 7.87, 7.142], [6.732, 0.691, 4.567], [10.786, 6.544, 10.071], [10.597, 1.111, 1.575], [2.08, 8.389, 0.372], [4.713, 7.266, 9.78], [0.744, 7.323, 4.349], [5.831, 9.513, 0.126], [6.628, 6.312, 8.198], [8.964, 4.664, 0.089], [7.209, 8.846, 5.556], [8.205, 5.3, 4.283], [7.492, 8.552, 8.595], [2.803, 0.597, 7.484], [0.363, 10.519, 10.399], [2.122, 2.408, 2.042], [6.812, 3.838, 7.851], [5.711, 4.646, 10.484], [4.571, 3.929, 4.851], [9.03, 4.93, 8.364], [10.451, 3.078, 3.275], [4.697, 10.056, 8.644], [4.684, 6.512, 4.2], [10.049, 8.514, 0.561], [6.184, 6.252, 2.106], [2.246, 9.145, 2.849], [0.634, 3.648, 0.353], [4.805, 10.172, 5.802], [4.052, 1.298, 4.284], [7.649, 6.969, 0.101], [10.408, 0.917, 7.159], [6.902, 3.084, 3.439], [3.206, 8.219, 5.286], [10.239, 9.304, 8.316], [6.338, 5.372, 5.817], [7.903, 9.9, 1.71], [0.436, 1.907, 9.402], [2.905, 5.315, 10.52], [10.381, 5.821, 2.467], [4.15, 5.435, 8.0], [0.675, 0.786, 4.229], [8.433, 7.717, 2.928], [10.151, 9.86, 2.83], [8.928, 2.293, 8.948], [9.684, 9.022, 5.09], [8.632, 10.791, 10.216], [3.117, 0.228, 10.55], [2.091, 5.598, 6.184], [8.901, 1.112, 3.719], [6.064, 8.991, 3.337], [8.904, 6.9, 6.324], [7.984, 10.817, 7.556], [5.548, 1.86, 6.484], [4.296, 8.002, 1.364], [1.491, 9.893, 6.007], [6.092, 1.352, 9.109], [2.149, 4.457, 3.73], [4.627, 4.172, 2.243], [1.058, 4.369, 8.226], [3.758, 3.045, 7.934], [1.516, 3.027, 6.017], [8.123, 2.721, 5.795], [2.954, 2.672, 10.121], [10.347, 4.814, 5.907], [2.487, 6.481, 2.296]], "Si": [[7.69, 2.066, 4.354], [2.698, 8.01, 1.825], [10.444, 1.476, 3.176], [5.091, 6.769, 8.285], [0.979, 4.475, 6.51], [5.217, 0.808, 5.27]], "Ti": [[10.028, 0.502, 8.944], [9.638, 10.229, 1.018], [2.821, 4.272, 9.101]], "Zr": [[8.136, 9.69, 3.798], [4.551, 5.645, 0.86]]}}, "run_times": ["melt and quench on the learned potential PET-MAD-S 1.6 (with VASP's single points, to correct its pressure), 6 runs (99 to 102 atoms): 5,337 to 6,764 s each on 4 vCPUs (AMD EPYC).", "r²SCAN+rVV10 relaxation in VASP, 6 runs (99 to 102 atoms): 444 to 1,483 s each on 16 vCPUs (AMD EPYC, Intel Xeon).", "r²SCAN response to a field in VASP, 4 runs (99 to 102 atoms): 871 to 3,867 s each on 16 vCPUs (AMD EPYC, Intel Xeon).", "r²SCAN+rVV10 force constants in VASP, 4 runs (99 to 102 atoms): 694 to 1,059 s each on 16 vCPUs (AMD EPYC, Intel Xeon).", "r²SCAN+rVV10 elastic constants in VASP, 6 runs (99 to 102 atoms): 1,194 to 2,071 s each on 16 vCPUs (AMD EPYC, Intel Xeon).", "HSE06 levels in VASP, 4 runs (99 to 102 atoms): 153 to 322 s each on 16 vCPUs (AMD EPYC, Intel Xeon).", "r²SCAN optical spectrum in VASP, 4 runs (99 to 102 atoms): 590 to 945 s each on 16 vCPUs (AMD EPYC, Intel Xeon)."]}